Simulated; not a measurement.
{"material": "amorphous SiO₂/largely crystalline HfO₂ with an oxide layer of 75% Ta and 25% Sn", "family": "dipole layers between amorphous silica and largely crystalline hafnia", "design": {"dopant": "Ta", "codopant": "Sn", "share": 25}, "added_cations_1e14_per_cm2": {"Sn": 1.81, "Ta": 5.44}, "method": "Learned potentials made this structure. NEP89 quenched the two films, and PET-MAD relaxed them, and then, with every mass set to 25 u, melted the middle of the stack at 5000 K, held it at 3200 K for 4.5 ps, cooled it to 1400 K in 9 ps and then to 100 K, and relaxed it. r²SCAN in our DFT code at 500 eV (PAW, Γ point, dipole correction) then relaxed it for up to 12 steps, towards 0.12 eV/Å. Atoms tagged 0 stayed where the potentials put them, and those tagged 2 moved as one body. The undoped stacks' and crystalline oxides' values were calculated beforehand in our DFT code, with the same PAW files. A threshold shift is the vacuum step of a blank, which is the same stack with a layer of HfO₂, less this stack's.", "check_against_measurements": {"summary": "This method missed its check against measured shifts twice. At first, against the stack with no layer, only three of La, Al, Y, Mg and Sc had the right sign, where four were asked. The blank was brought in after that, and Ti, Ta, Sr and three lanthanides were tried, the last with Y standing in for them in the melt. Differences between layers were then 0.32 V off (root mean square), where 0.25 was allowed and predicting no change gives 0.44. Against the blank, ten of the 11 shifts were too negative, and two of the three measured as positive weren't reproduced. The most negative shift was about twice the largest reported for it, and for the four new elements with negative measured shifts, differences were no better than predicting none. So the check supports a large change's direction, and not its size. Most measured doses are unknown, and two values are inferred from abstracts. The other elements, and the gap, thickness and energy, are unchecked.", "properties": {"threshold shift": {"bar": "missed, with differences between layers 0.32 V off, where 0.25 was allowed and predicting no change gives 0.44, and two of three measured positive shifts not reproduced", "least_change_taken_as_resolved": "0.75 V"}}}, "limits": "There is no silicon channel, gate metal or fixed charge, and the layer was put at the interface by hand. The potentials have no explicit long-range electrostatics. PET-MAD's energies favour large dipoles more than r²SCAN's do, so it probably exaggerates differences between layers. The slab's free faces can set its gap. The melt's height is fixed by an assumed volume for each oxide, which the added thickness mostly repeats.", "zero_of_the_shifts": "The blank only adds HfO₂ to HfO₂, which should shift nothing, yet its vacuum step lies 0.26 ± 0.05 V from that of the stack with no layer, for an unknown cause. So the zero of these shifts is unsure by about that much, and those from the blank were mostly more negative than the measured ones. This layer's mean shift is negative from the blank and positive from the stack with no layer, so the calculation doesn't show which way it moves a threshold.", "cells": 118, "threshold_shift_V": {"mean": -0.155, "standard_error": 0.073}, "added_thickness_angstrom": {"mean": 3.197, "standard_error": 0.024}, "slab_gap_r2SCAN_plus_HSE06_opening_eV": {"mean": 4.102, "standard_error": 0.081}, "energy_per_cation_from_crystalline_oxide_eV": {"mean": 0.345, "standard_error": 0.03}, "single_cells_shifts_V": [-0.02, 0.36, 0.4, -1.68, -0.73, 0.17, 0.33, -1.59, -1.25, -0.82, 0.13, -1.6, 1.34, 0.13, 0.65, -0.8, 1.45, 0.51, -0.9, -0.67, 0.3, -0.41, -0.64, 0.91, -0.28, 0.49, 0.14, 0.0, -0.13, -0.53, -0.42, 0.36, -0.48, -0.32, -0.89, 0.42, -1.08, -0.76, -0.93, -0.87, -0.25, 0.36, 0.42, -0.01, 0.17, 0.25, 0.32, -0.29, -0.19, -0.14, 0.13, -0.14, 0.5, -0.91, 0.05, -0.37, 0.15, 0.23, -0.85, -0.35, -0.35, -0.29, 0.81, 0.3, 0.24, -0.32, 0.58, 2.83, 0.6, -0.38, -0.73, -0.36, -1.94, -0.47, 0.26, -0.64, -0.24, -0.25, -0.5, -0.03, -0.22, -0.32, 1.02, -0.2, 1.26, 1.37, -0.49, -2.99, -1.13, -0.51, -2.09, -0.51, -0.49, 1.71, -0.4, -0.38, -1.05, 0.06, -0.21, 0.35, -0.54, 0.44, 0.01, -0.86, -0.65, 0.01, -0.37, -0.27, 0.34, 0.7, -0.07, -1.03, -0.62, 1.46, -0.86, -0.06, 1.18, -0.41], "report": "Means over 118 cells, each ± its standard error. Learned potentials melted, quenched and relaxed them, and r²SCAN relaxed their middles further.\nLeft out: 10 because the gap was under 0.2 eV.\nThreshold shift from the blank: −0.16 ± 0.07 V. Single cells scatter by 0.79 V, with quartiles of −0.53, −0.23 and +0.30 V.\nThat is a dipole of −0.06 ± 0.03 D for each added cation, counted positive where the hafnia's side is positive.\nFrom the stack with no layer, the shift would be +0.14 ± 0.07 V. The check against measurements didn't settle which zero is better. Of its oxygens, 35% also bind Si and 41% Hf. Its depths have a standard deviation of 2.0 Å.\nTa: effective coordination number 4.9, with Ta–O bonds of 1.93 Å. Of its oxygens, 22% also bind Si and 58% Hf. Its depths have a standard deviation of 1.8 Å.\nAgainst the stack with no layer, Si–O–Si bridges change by −1.1 ± 0.2 a cell, and oxygens on just one Si by +2.4 ± 0.4. Against the blank, whose HfO₂ itself opens about two bridges, they change by +1.0 ± 0.2 and −1.8 ± 0.4.\nCells with an O–O bond: 2.\nThickness added to the stack with no layer: +3.20 ± 0.02 Å. The melt was held 3.09 Å taller, by an assumed 42.6 Å³ for each added cation with its oxygen, so this thickness mostly repeats an input.\nGap of the whole slab: 4.10 ± 0.08 eV, against 5.08 in the blank. It is r²SCAN's mean of 3.03 eV, plus the 1.07 eV that HSE06 adds in 4 of the cells.\nIn r²SCAN the highest filled state lies 95% on O, with 34% in the two unmelted outer layers. In r²SCAN the lowest empty state lies 49% on O, 25% on Sn, 18% on Ta, 7% on Hf, with 4% in the two unmelted outer layers. A state's shares are as our DFT code divides it among the atoms, and another division would give other shares.\nEnergy to take in a cation from SnO₂ (space group 136, relaxed in r²SCAN in VASP) and Ta₂O₅ (space group 15, relaxed in r²SCAN in VASP): +0.35 ± 0.03 eV. It includes what the fast quench leaves in the glass.\nr²SCAN's root mean square force on the melted atoms was 0.23 eV/Å before it relaxed them. The largest force left in a cell has a median of 0.10 eV/Å, and is at most 2.73.", "run_times": ["melt and quench of 2 cells with the learned potential PET-MAD, 64 runs (171 atoms): 2,475 to 5,397 s each on 4 vCPUs (AMD EPYC, Intel Xeon).", "r²SCAN relaxation in our DFT code, 128 runs (171 atoms): 139 to 2,448 s each on 16 vCPUs (AMD EPYC, Intel Xeon).", "HSE06 single point in our DFT code, 4 runs (171 atoms): 484 to 1,053 s each on 16 vCPUs (AMD EPYC, Intel Xeon)."]}